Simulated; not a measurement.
{"formula": "Sc2AlGe2", "space_group": "P4/mbm", "property": "optical response and colour of a metal", "method": {"name": "r²SCAN", "program": "dft", "known_error": "In our tests on 21 metals, its reflectance near 633 nm missed the measured one by 4 percentage points in the median, but by 19 to 28 in copper, TiN and AuAl₂, and in an earlier test by 38 in VN."}, "notes": ["The spectrum is that of independent particles, without local fields or spin–orbit coupling. The free electrons' damping isn't calculated, but taken as 0.1 eV. The transitions between bands are smeared by 0.1 eV, and their lifetimes, which would smooth peaks and dips, are left out.", "A reflectance is a flat surface's at normal incidence, and the colour is that of its mirror reflection in daylight. They and ε are means over polarisations. The film is free-standing and has that mean ε, and the sunlight is AM1.5G. The sphere is far smaller than the wavelength, and a value for a range is a mean over photon energy.", "The lowest plasmon is taken as the first energy at which ε₁ rises through zero with an ε₂ under 2, or under 5 if that zero is sharp. The strongest peak of energy loss can lie far higher. Over 8 eV ε₁ often grazes zero, so the plasmon can be many eV wide, and another zero could have counted. Its energy hasn't been tested against measurement."], "values": {"unscreened_plasma_energy_of_free_electrons_eV": 3.05, "least_unscreened_plasma_energy_over_polarisations_eV": 2.91, "polarisation_of_plasmon_and_onset": "along c", "lowest_plasmon_eV": 16.49, "interband_onset_eV": null, "reflectance_percent": {"450 nm": 55, "550 nm": 54, "633 nm": 53, "650 nm": 53}, "permittivity_at_633_nm": {"ε1": 9.9, "ε2": 25}, "interband_ε2": {"0.5 eV": 33, "0.75 eV": 29, "1 eV": 22, "1.25 eV": 22, "1.5 eV": 22, "2 eV": 25, "3 eV": 18, "5 eV": 11}, "colour_CIELAB": {"L*": 78, "a*": -1, "b*": -1, "C*": 1}, "sunlight_absorbed_by_an_opaque_piece_percent": 47, "daylight_through_a_10_nm_film_percent": 17, "width_of_hyperbolic_range_eV": 0.0, "absorption_of_a_small_sphere_in_water_um2_per_um3": {"400 to 700 nm": 10, "700 to 1350 nm": 4.1}, "mean_interband_ε2_from_800_to_2500_nm": 25}, "structure": {"cell": {"a": 6.71, "c": 4.034}, "sites": [["Sc", "4g", 0.1748, 0.6748, 0], ["Al", "2b", 0, 0, 0.5], ["Ge", "4h", 0.3687, 0.8687, 0.5]], "relaxed_in": "r²SCAN", "starting_structure": "a calculated one from the Alexandria database"}, "ground_state": {"method": "r²SCAN", "program": "dft", "energy_above_hull_meV_per_atom": 12, "magnetic_order": "none"}, "notes_on_the_results": {"notes": ["The free electrons' plasma energy is 3.05 eV (2.9 across c and 3.3 along c). The plasmon is given for light polarised along c, where the crystal conducts best. That polarisation's ε₁ first rises through zero at 0.87 eV, but with an ε₂ of 23 that is too damped to count as a plasmon. The lowest zero that is sharp, or has little loss, is the plasmon at 16.49 eV.", "Up to 8 eV, the mean ε₂ of the transitions between bands has a local peak of 26 at 2.3 eV. For light polarised along c, the ε₂ of the transitions between bands is already over 1 at 0.3 eV, the lowest energy that is looked at, so no onset is given. A clear window, in which it stays under 1 just above the plasmon, is looked for only where the plasmon lies under 5 eV.", "At 633 nm, depending on the polarisation, it reflects 54% across c and 50% along c, a contrast of 4 points.", "The absorption of a small sphere of it in water has no strong, clear peak between 0.5 and 5 eV, but rises to 50 μm² per μm³ by 5 eV. The sphere's plasmon needs ε₁ near −3.5 and a small ε₂.", "From 3.38 eV to 4.67 eV, ε₁ is negative for one polarisation and positive for another, and that is the widest of several such stretches. But to count as hyperbolic it has to be larger in size than ε₂ in both, and no such range is 0.05 eV wide. Within that stretch it comes nearest at 3.96 eV, where ε is −5.8 + 15i across c and 3.0 + 11i along c."]}, "run_times": {"this_property": ["r²SCAN single point with independent-particle optics (10 atoms, 350 k-points, 175-point k-mesh for the optics, 128 bands, k·p interpolation between the k-points): 79 s on 4 vCPUs (AMD EPYC)."]}}